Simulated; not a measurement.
{"formula": "KBOF2", "space_group": "P2_1/c", "property": "orbital make-up of the electronic states", "method": {"name": "r²SCAN, with Löwdin's projections of the states", "program": "our DFT code", "known_error": "In our tests on 61 crystals, our DFT code and VASP agreed within 0.05 eV on a centre and 1 point on a share nine times in ten, but another choice of orbitals often changes a share by 10 to 60% of itself, and typically moves a centre by 0.1 eV, or by 0.3 for an early metal's d and 0.7 for a metal's p."}, "notes": ["Our DFT code projects the states on free atoms' orbitals, made orthogonal by Löwdin's method, and our own script averages over energy, so counts and shares are approximate.", "A shell's centre is the mean energy of the middle 80% of its filled states, over all its element's atoms, and its marks are the means around their 10% and 90% points. Its count includes its share of the bonds, so a formally empty shell has one too.", "What a shell has below the lowest energy that is counted, as in the 2s bands of N, O and F, is left out, so its count can be short.", "Energies are from the valence-band top, and states are counted down to −12 eV, or −17 for K 3p. A shell may have gaps between its marks, so its centre is a mean and needn't be a level. Weight in a distant band can pull a mark far out, and the centre too.", "The shares of the highest filled and the lowest empty state are means over any states that are degenerate with them. Those within 0.3 eV can differ, since a flatter band nearby can outweigh that state.", "The remaining notes are on the crystal's structure and ground state.", "The gap in r²SCAN is typically 20 to 30% too narrow, by our tests."], "caution": "Some of these results are doubtful; see the notes after them.", "values": {"filled_shells": {"K 3p": {"electrons_per_atom": 6.0, "centre_eV": -10.73, "lower_mark_eV": -11.0, "upper_mark_eV": -10.4}, "B 2p": {"electrons_per_atom": 0.9, "centre_eV": -5.22, "lower_mark_eV": -6.7, "upper_mark_eV": -2.5}, "O 2p": {"electrons_per_atom": 5.0, "centre_eV": -2.18, "lower_mark_eV": -6.9, "upper_mark_eV": -0.1}, "F 2p": {"electrons_per_atom": 5.6, "centre_eV": -3.35, "lower_mark_eV": -6.0, "upper_mark_eV": -1.8}}, "shares_within_0.3_eV_of_the_valence_band_top_percent": {"O 2p": 81, "F 2p": 16, "B 2p": 1, "the rest": 1}, "shares_within_0.3_eV_of_the_conduction_band_bottom_percent": {"F 2p": 1, "O 2p": 1, "B 2p": 1, "the rest": 98}, "shares_of_the_highest_filled_state_percent": {"O 2p": 81, "F 2p": 17, "B 2p": 1, "the rest": 1}, "shares_of_the_lowest_empty_state_percent": {"the rest": 100}}, "structure": {"cell": {"a": 9.732, "b": 6.919, "c": 15.077, "beta": 128.7}, "sites": [["K", "4e", 0.1039, 0.0928, 0.431], ["K", "4e", 0.2852, 0.5664, 0.5823], ["K", "4e", 0.347, 0.7163, 0.8527], ["B", "4e", 0.0844, 0.1476, 0.1762], ["B", "4e", 0.2859, 0.1079, 0.6913], ["B", "4e", 0.346, 0.2332, 0.8654], ["O", "4e", 0.1414, 0.2386, 0.6256], ["O", "4e", 0.1999, 0.1392, 0.2967], ["O", "4e", 0.3576, 0.0828, 0.8062], ["F", "4e", 0.051, 0.549, 0.6313], ["F", "4e", 0.0896, 0.7152, 0.3665], ["F", "4e", 0.2292, 0.5818, 0.1357], ["F", "4e", 0.3431, 0.1514, 0.9531], ["F", "4e", 0.421, 0.1662, 0.6827], ["F", "4e", 0.4902, 0.6547, 0.0692]], "relaxed_in": "r²SCAN", "starting_structure": "a measured one from the Crystallography Open Database"}, "ground_state": {"method": "r²SCAN", "program": "our DFT code", "energy_above_hull_meV_per_atom": 0, "magnetic_order": "none"}, "notes_on_the_results": {"notes": ["The highest energy at which K 3p holds most of the states is −10.36 eV, and the next band begins 2.65 eV above that.", "The rest of the states lies in shells that aren't named, such as most elements' outer s, or in no orbital, as between the atoms. At the conduction-band bottom it is so large that the named shells are a poor description. Most metals' empty p shells aren't projected on, so their neighbours' counts and shares take in part of that weight."]}, "run_times": {"this_property": ["Our DFT code, r²SCAN single point with density of states (60 atoms, 36 k-points, 240-point k-mesh for the density of states): 3.2 min on 16 vCPUs (AMD EPYC)."]}}